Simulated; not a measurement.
{"step": "(Cp)* → CHCHCHCHCH*", "abbreviations": {"Cp": "cyclopentadienyl, C5H5"}, "face": "Mo(110)", "about": "Part of a network of reactions for the thermal atomic layer deposition of Mo on itself. The slab was cut from the crystal at rev-vdW-DF2's lattice (a = 3.149 Å), and is 6.7 Å thick, with its lowest 50% of atoms held. In rev-vdW-DF2's tests of this slab with Cl, CO and an adatom, a finer k-mesh than the energies' moved an energy of adsorption by up to 0.03 eV (1.5%), a wider cell (where the site was the same) by 0.02 eV (0.8%), and more held layers by 0.02 eV (0.9%), where the percentages are of those energies' mean size. ", "method": "Plane-wave PAW DFT in our DFT code. rev-vdW-DF2 made the structures and vibrations, from starts that learned potentials proposed, and r²SCAN+rVV10, optB88-vdW and RPBE are single points on those structures. optB88-vdW is close kin to rev-vdW-DF2, so their agreement shows little, and RPBE has no dispersion, so it binds large fragments too weakly. A star marks what is adsorbed. Each fragment is alone in its cell on a clean face, where a film that grows is crowded and rough. Energies are electronic, with no zero-point energy unless they say so. The slab is Mo64, with its lowest 32 atoms held, in a cell of 1.12 nm² by 22.5 Å, with a dipole correction. Its k-mesh is 2×2 shifted for structures and 3×3 for energies, which are extrapolated from a Gaussian smearing of 0.2 eV. Each energy had a search for lower electronic states. rev-vdW-DF2's also tested for a magnet, and the other methods have spin only where it found one. Wavenumbers are with the slab held still, so by the reduced mass the stretch of a bond to one of its atoms is too low, by up to about half where that atom is much the lighter. Reactants and products are each at their lowest found, and apart, from runs that aren't among those timed here. Atoms count as bonded within 1.22 times the sum of their covalent radii plus 0.1 Å, and hollows of different stacking aren't told apart.", "search": "The learned potential PET-MAD began 18 scans and 40 guesses with the bonds half made, and refined the lowest, which it also tried at 24 other places. Another learned potential climbed from 32 copies of the lowest tops. DFT tried 3 of the lowest paths, and a lower one may exist. Moves between sites and conformers are taken to be faster than the step. One calculator jumped between all these structures, which is the likely cause of any warning on its trajectory's energy.", "known_errors": ["Against 15 barriers of small molecules on Ru, Rh, Ir and NiAl, derived from measurements (three are those of functionals that match molecular beams, one of them RPBE), the mean absolute error was 0.41 eV (46% of the mean size) in rev-vdW-DF2, 0.50 (55%) in r²SCAN+rVV10, 0.35 (39%) in optB88-vdW and 0.16 (18%) in RPBE. On average rev-vdW-DF2 put the 7 from the gas 0.56 eV (77%) too low, the 5 splittings on the surface 0.29 eV (31%) too low and the 3 recombinations 0.28 eV (22%) too high. In rev-vdW-DF2, 29 differences between them of over 0.2 eV (0.87 on average) were 58% off, and 86% had the right sign. So rev-vdW-DF2 missed our pass mark (0.2 eV and 25%, with differences under 50% off and 85% right in sign). RPBE met it. Trends between faces are barely tested. No measured case had a halogen, a precursor or a large ligand, or was on Mo or a silicide.", "A random 162 steps were searched again on PET-MAD alone, about three times as hard and from another seed. In rev-vdW-DF2 its top was over 0.1 eV lower (about 14% of a typical barrier) in 24, and that much higher in 11. Only 10 of the lower ones were converged saddles that lead to the products, and those were at most 0.5 eV lower.", "As a test of the program alone, VASP made r²SCAN+rVV10 single points on the same structures for 1099 steps of smaller fragments without spin. Its barriers differed from our DFT code's by a mean 0.004 eV (0.6% of their mean size), and by at most 0.03."], "outcome": "The top is a saddle that was converged on DFT's forces, with a negative curvature along its mode. DFT relaxations from its two sides gave the structures before and after it. Those could stop at 0.05 eV/Å, so either may be a shelf and no true minimum.", "top_above_the_reactants_eV": {"rev-vdW-DF2": 0.63, "r²SCAN+rVV10": 0.65, "optB88-vdW": 0.66, "RPBE": 0.69, "range": "0.06 eV, 9% of their mean size (0.03 eV without RPBE)"}, "reaction_energy_eV": {"rev-vdW-DF2": -0.53, "r²SCAN+rVV10": -0.61, "optB88-vdW": -0.52, "RPBE": -0.46, "range": "0.15 eV, 28% of their mean size (0.09 eV without RPBE)", "signs": "agree"}, "rates": {"about": "By transition-state theory, at kT/h over the highest in free energy of the top and the two sides, with no tunnelling, diffusion or count of equivalent paths. Where two fragments meet, a constant is per site, and is to be multiplied by both coverages. The adsorbate's atoms vibrate harmonically on a rigid slab, with imaginary modes and those under 50 cm⁻¹ raised to that, which understates the entropy of what is loosely bound.", "°C": [200, 300, 400], "forward": {"rev-vdW-DF2_zero_point_change_to_the_top_eV": -0.09, "rev-vdW-DF2_prefactor_over_the_top_at_300_°C_per_s": "4.2e+12", "log10_rate_constant_per_s": {"rev-vdW-DF2": [6.7, 7.8, 8.6], "r²SCAN+rVV10": [6.6, 7.7, 8.4], "optB88-vdW": [6.4, 7.6, 8.3], "RPBE": [6.2, 7.4, 8.2], "range": [0.5, 0.4, 0.4], "range_without_RPBE": [0.3, 0.2, 0.3]}}, "backward": {"rev-vdW-DF2_zero_point_change_to_the_top_eV": -0.02, "rev-vdW-DF2_prefactor_over_the_top_at_300_°C_per_s": "9.6e+12", "log10_rate_constant_per_s": {"rev-vdW-DF2": [0.7, 2.9, 4.4], "r²SCAN+rVV10": [-0.3, 2.0, 3.7], "optB88-vdW": [0.5, 2.7, 4.3], "RPBE": [0.9, 3.1, 4.6], "range": [1.2, 1.1, 0.9], "range_without_RPBE": [1.0, 0.9, 0.7]}}}, "in_rev-vdW-DF2": {"apart": {"(Cp)*": "C to 2 Mo (×4); C to 1 Mo", "CHCHCHCHCH*": "C to 3 Mo (×2); H to 1 Mo (×2); C to 1 Mo (×3)"}, "along_the_path": {"before": {"eV_against_the_top_on_the_structures_mesh": -0.49, "parting_C1–C3_Å": 1.48, "bonded": "C to 1 Mo (×2); C to 2 Mo (×3)"}, "top": {"eV_against_the_top_on_the_structures_mesh": 0.0, "parting_C1–C3_Å": 2.0, "bonded": "C to 3 Mo; C to 2 Mo (×3); C to 1 Mo"}, "after": {"eV_against_the_top_on_the_structures_mesh": -0.82, "parting_C1–C3_Å": 3.01, "bonded": "C to 3 Mo (×2); H to 1 Mo; C to 2 Mo (×2); C to 1 Mo"}}, "at_the_top": {"bonds_to_the_slab_Å": {"C1–Mo(s)": [2.19, 2.42, 2.6], "C3–Mo(s)": [2.17, 2.35], "C5–Mo(s)": [2.38, 2.42], "C7–Mo(s)": [2.29, 2.48], "C9–Mo(s)": [2.18]}, "own_bonds_Å": {"C3–C5": 1.46, "C5–C7": 1.53, "C1–C9": 1.45, "C7–C9": 1.47}, "bader_charge_e": -1.38, "bader_charges_e": {"C1": -0.45, "C3": -0.4, "C5": -0.27, "C7": -0.27, "C9": -0.18}, "work_function_eV": {"clean": 4.84, "with_it": 4.21}, "d_band_centre_of_the_bonded_atoms_when_clean_eV": -0.21, "largest_move_of_a_slab_atom_Å": 0.21, "wavenumbers_cm-1": "417i 154 165 197 313 400 439 528 537 554 668 698 750 783 828 867 903 949 1017 1038 1097 1126 1195 1264 1279 2802 2991 3009 3026 3069", "structure_Å": "C1 0.00 0.00 1.75; H2 -0.30 -0.93 2.29; C3 -1.30 1.53 1.84; H4 -2.04 1.31 2.62; C5 -0.35 2.62 2.03; H6 -0.56 3.38 2.80; C7 1.09 2.13 2.04; H8 1.81 2.74 2.60; C9 1.16 0.68 2.28; H10 1.76 0.26 3.09; Mo(s) -0.07 -1.97 0.06; Mo(s) -1.06 0.55 -0.08; Mo(s) 1.75 0.61 0.19; Mo(s) -1.85 3.11 0.19; Mo(s) 0.79 3.16 0.02"}}, "run_times": ["a search for a fragment's poses with the learned potential PET-MAD (74 atoms): 273 s on 16 vCPUs (AMD EPYC).", "a search for a step's saddles with the learned potential PET-MAD (74 atoms): 350 s on 16 vCPUs (AMD EPYC).", "rev-vdW-DF2 search for a saddle and its ends in our DFT code, with the learned potential PET-MAD choosing the steps (74 atoms): 541 s on 16 vCPUs (AMD EPYC).", "rev-vdW-DF2 relaxation of a slab in our DFT code (64 atoms): 29 s on 16 vCPUs (AMD EPYC).", "rev-vdW-DF2 single point on a slab in our DFT code, with a search for lower electronic states, 3 runs (64 to 74 atoms): 19 to 375 s each on 16 vCPUs (AMD EPYC).", "r²SCAN+rVV10 single point on a slab in our DFT code, with a search for lower electronic states, 2 runs (64 to 74 atoms): 123 to 172 s each on 16 vCPUs (AMD EPYC).", "optB88-vdW single point on a slab in our DFT code, with a search for lower electronic states, 2 runs (64 to 74 atoms): 37 to 49 s each on 16 vCPUs (AMD EPYC).", "RPBE single point on a slab in our DFT code, with a search for lower electronic states, 2 runs (64 to 74 atoms): 32 to 47 s each on 16 vCPUs (AMD EPYC).", "searches for saddles and their ends with a learned potential, and not DFT (74 atoms): 17 s on one shared H100.", "rev-vdW-DF2 force constants of an adsorbate by finite differences in our DFT code, 2 runs (74 atoms): 425 to 479 s each on 16 vCPUs (AMD EPYC)."]}